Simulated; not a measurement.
{"formula": "Sr2Co2Ge2C", "space_group": "C2/m", "property": "magnetic ordering temperature, exchange couplings and magnons", "method": {"name": "r²SCAN linear response, with a classical Monte Carlo", "program": "The DFT code and UppASD 6.0.2"}, "notes": ["The spins are turned slightly, with all the electrons free to relax, and the energy is mapped on E = −Σ J e·e over pairs of unit vectors, so a positive J favours parallel spins.", "The model leaves out anisotropy, which can hold a collinear order against a small gain.", "The Curie–Weiss temperature is much rougher than an ordering temperature, and can have the wrong sign where couplings compete.", "A coupling's neighbours are the number of such pairs that an atom of its first site has, on average.", "The remaining notes are on the crystal's structure and ground state.", "r²SCAN puts the magnetic metals Cr, Fe and Co too low in energy beside many of their compounds, so one that has been made can seem unstable, most of all where that element is among its competing phases.", "r²SCAN can give a metal moments that are too large, or that the real one lacks, and can choose the wrong order."], "caution": "Some of these results are doubtful; see the notes after them.", "structure": {"cell": {"a": 11.182, "b": 4.102, "c": 7.274, "beta": 127.02}, "sites": [["Sr", "4i", 0.4437, 0, 0.6944], ["Co", "4i", 0.1798, 0, 0.0733], ["Ge", "4i", 0.1937, 0, 0.7626], ["C", "2a", 0, 0, 0]], "relaxed_in": "r²SCAN", "starting_structure": "a calculated one from the Alexandria database"}, "values": {"neel_temperature_K": null, "mean_field_temperature_K": null, "curie_weiss_temperature_K": -70, "model_keeps_the_order": false, "magnon_bandwidth_meV": null, "mean_spins_with_what_they_induce_μB": {"Co": 0.72}, "chief_couplings": [{"pair": "Co–Co", "distance_Å": 3.13, "neighbours": 1, "spins": "parallel", "J_meV": 13.9}, {"pair": "Co–Co", "distance_Å": 3.13, "neighbours": 1, "spins": "opposed", "J_meV": -0.1}, {"pair": "Co–Co", "distance_Å": 3.48, "neighbours": 1, "spins": "opposed", "J_meV": -46.1}, {"pair": "Co–Co", "distance_Å": 4.1, "neighbours": 2, "spins": "opposed", "J_meV": -1.5}, {"pair": "Co–Co", "distance_Å": 5.38, "neighbours": 2, "spins": "parallel", "J_meV": 3.2}, {"pair": "Co–Co", "distance_Å": 5.96, "neighbours": 2, "spins": "opposed", "J_meV": 1.0}, {"pair": "Co–Co", "distance_Å": 5.96, "neighbours": 2, "spins": "parallel", "J_meV": 0.7}, {"pair": "Co–Co", "distance_Å": 6.59, "neighbours": 1, "spins": "parallel", "J_meV": 2.8}, {"pair": "Co–Co", "distance_Å": 6.59, "neighbours": 1, "spins": "opposed", "J_meV": -0.1}, {"pair": "Co–Co", "distance_Å": 8.2, "neighbours": 3, "spins": "parallel", "J_meV": 0.8}, {"pair": "Co–Co", "distance_Å": 8.2, "neighbours": 1, "spins": "opposed", "J_meV": 0.0}]}, "ground_state": {"method": "r²SCAN", "program": "dft", "energy_above_hull_meV_per_atom": 88, "magnetic_order": "antiferromagnetic"}, "notes_on_the_results": {"notes": ["The state that began with all its spins parallel has moments of quite other sizes, and lies 8.1 meV per spin above this order in r²SCAN, which is far less than in the model. So its spins don't follow the model, and none of these values can be relied on.", "In this calculation it is a metal.", "All of one atom's couplings add up to: Co +76.8 meV. In such a sum each counts as positive where it favours this order. The model fades them out between 12 and 24 Å, and each sum is of the faded ones, though the chief couplings are given whole. Pairs that the crystal's symmetry relates have different couplings in this order, which no Heisenberg model on a rigid lattice would give. One cause may be that the order strains the cell, so that the pairs' lengths differ from those listed by up to 0.11 Å. The couplings are therefore averaged for all but the magnons, and then add up to: Co +60.0 meV. In the model, parallel spins lie 39 meV per spin above this order, with the structure held.", "Cooled in UppASD, the model ends in another collinear order, 0.40 meV per spin below this order. That gain is 1.3% of the cooled state's energy. In that state the Co–Co pairs at 3.13 Å that are opposed in this order have a mean cosine of +1.00, and the Co–Co pairs at 5.38 Å that are parallel in this order have a mean cosine of −1.00.", "In a classical Monte Carlo (UppASD) the cooled state orders at 55 K, against 235 K in mean field. Since that state isn't the collinear order that was calculated, neither of its temperatures is given as a value. Couplings from small turns may not hold so far from the calculated order, so they suggest only that turning some spins would lower it. Moments this small change their size as they turn, which the model leaves out, so the temperatures may be wrong by a factor of two or more.", "The response is on a k-mesh of 360 points, with a smearing of 0.1 eV.", "A metal's distant couplings converge slowly. In our test on 142 metals of up to 16 atoms, by the force theorem, a k-mesh 1.5 times as fine, with the couplings faded out by 36 Å, changed the mean-field temperature by a median 1%. It changed those stiffnesses and magnon speeds that we would give as values by a median 3%, and one in ten by over 14%, and it reversed the order's stability against small turns in 9 of the metals.", "The remaining notes are on the crystal's structure and ground state.", "In its magnetic order, a distortion strains the crystal by up to 0.9% and shifts atoms by up to 0.04 Å, which is averaged out in the structure that is given."]}, "run_times": {"this_property": ["r²SCAN single point (14 atoms, 72 k-points, spin-polarised, light settings): 11 s on 16 vCPUs (AMD EPYC).", "r²SCAN single point with exchange couplings (14 atoms, 360 k-points, spin-polarised): 11 min on 16 vCPUs (Intel Xeon).", "UppASD, classical Heisenberg Monte Carlo temperature scan with the model's ground state and spin waves (4 spins and 1,736 couplings per cell, supercells of some thousands of spins): 14 min on 2 vCPUs (AMD EPYC).", "Together these used 3.3 vCPU-hours."]}}